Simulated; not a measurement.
{"formula": "La6In5Sn", "space_group": "Immm", "property": "optical response and colour of a metal", "method": {"name": "r²SCAN", "program": "dft", "known_error": "In our tests on 21 metals, its reflectance near 633 nm missed the measured one by 4 percentage points in the median, but by 19 to 28 in copper, TiN and AuAl₂, and in an earlier test by 38 in VN."}, "notes": ["The spectrum is that of independent particles, without local fields or spin–orbit coupling. The free electrons' damping isn't calculated, but taken as 0.1 eV. The transitions between bands are smeared by 0.1 eV, and their lifetimes, which would smooth peaks and dips, are left out.", "A reflectance is a flat surface's at normal incidence, and the colour is that of its mirror reflection in daylight. They and ε are means over polarisations. The film is free-standing and has that mean ε, and the sunlight is AM1.5G. The sphere is far smaller than the wavelength, and a value for a range is a mean over photon energy.", "r²SCAN misplaces the f levels of La, so the transitions from or to them are unreliable.", "The lowest plasmon is taken as the first energy at which ε₁ rises through zero with an ε₂ under 2, or under 5 if that zero is sharp. The strongest peak of energy loss can lie far higher. Over 8 eV ε₁ often grazes zero, so the plasmon can be many eV wide, and another zero could have counted. Its energy hasn't been tested against measurement."], "structure": {"cell": {"a": 5.6, "b": 7.869, "c": 16.846}, "sites": [["La", "4g", 0, 0.2543, 0], ["La", "8l", 0, 0.2474, 0.3356], ["In", "2b", 0, 0.5, 0.5], ["In", "4i", 0, 0, 0.1661], ["In", "4j", 0.5, 0, 0.3266], ["Sn", "2c", 0.5, 0.5, 0]], "relaxed_in": "r²SCAN", "starting_structure": "a calculated one from the Alexandria database"}, "values": {"unscreened_plasma_energy_of_free_electrons_eV": 2.84, "least_unscreened_plasma_energy_over_polarisations_eV": 2.62, "polarisation_of_plasmon_and_onset": "along a", "lowest_plasmon_eV": 11.68, "interband_onset_eV": null, "reflectance_percent": {"450 nm": 57, "550 nm": 59, "633 nm": 61, "650 nm": 61}, "permittivity_at_633_nm": {"ε1": -6.3, "ε2": 20}, "interband_ε2": {"0.5 eV": 36, "0.75 eV": 42, "1 eV": 51, "1.25 eV": 42, "1.5 eV": 33, "2 eV": 20, "3 eV": 9.8, "5 eV": 5.9}, "plasmonic_quality_−ε1/ε2_at_633_nm": 0.31, "colour_CIELAB": {"L*": 82, "a*": -1, "b*": 2, "C*": 3}, "sunlight_absorbed_by_an_opaque_piece_percent": 38, "daylight_through_a_10_nm_film_percent": 23, "width_of_hyperbolic_range_eV": 0.0, "absorption_of_a_small_sphere_in_water_um2_per_um3": {"400 to 700 nm": 19, "700 to 1350 nm": 4.0}, "mean_interband_ε2_from_800_to_2500_nm": 42}, "ground_state": {"method": "r²SCAN", "program": "dft", "energy_above_hull_meV_per_atom": 50, "magnetic_order": "none"}, "notes_on_the_results": {"notes": ["The free electrons' plasma energy is 2.84 eV (3.0 along a, 2.9 along b and 2.6 along c). The plasmon is given for light polarised along a, where the crystal conducts best. That polarisation's ε₁ first rises through zero at 0.48 eV, but with an ε₂ of 42 that is too damped to count as a plasmon. The lowest zero that is sharp, or has little loss, is the plasmon at 11.68 eV.", "Up to 8 eV, the mean ε₂ of the transitions between bands has local peaks of 51 at 1.0 eV and 7.6 at 5.6 eV. For light polarised along a, the ε₂ of the transitions between bands is already over 1 at 0.3 eV, the lowest energy that is looked at, so no onset is given. A clear window, in which it stays under 1 just above the plasmon, is looked for only where the plasmon lies under 5 eV.", "Between 0.5 and 5 eV, a small sphere of it in water absorbs with its most prominent peak at 4.16 eV, where its cross-section for each volume is 85 μm² per μm³ and ε is −2.4 + 4.9i for the polarisation that absorbs most. The sphere's plasmon needs ε₁ near −3.5 and a small ε₂.", "From 5.33 eV to 5.40 eV, ε₁ is negative for one polarisation and positive for another, and that is the widest of several such stretches. But to count as hyperbolic it has to be larger in size than ε₂ in both, and no such range is 0.05 eV wide. Within that stretch it comes nearest at 5.36 eV, where ε is −0.19 + 6.2i along a, 0.09 + 6.3i along b and −0.36 + 6.2i along c."]}, "run_times": {"this_property": ["r²SCAN single point with independent-particle optics (12 atoms, 160 k-points, 80-point k-mesh for the optics, 246 bands, k·p interpolation between the k-points): 2.8 min on 4 vCPUs (AMD EPYC)."]}}